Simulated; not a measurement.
{"formula": "Ca2ZrPt3Ge4", "space_group": "P-4m2", "property": "Bader charges", "method": {"name": "r²SCAN, with Bader's analysis of the density", "program": "our DFT code", "known_error": "In our tests on over 100 crystals, our DFT code's and VASP's mean charges of an element differed by 0.01 e in the median, and by about 0.3 e at most, in perchlorates, where our DFT code's match a calculation with all the electrons."}, "notes": ["Sites are numbered by element in the order of the structure's list, and are given only where an element's atoms differ by 0.05 e or more.", "A Bader charge is not an oxidation state: in a salt it's usually smaller, and in an alloy it also counts how the atoms share the space.", "Our own script averages the atoms' charges, and gives any maximum of the density on a bond between two like atoms of a non-metal or metalloid to those atoms.", "Electrons between the atoms, as in an electride, count as an atom's unless the density has a maximum there.", "The values leave out spin–orbit coupling."], "values": {"mean_charges_e": {"Ca": 1.44, "Zr": 1.56, "Pt": -1.31, "Ge": -0.13}, "charges_of_unlike_sites_e": {"Pt1": -1.37, "Pt2": -1.28, "Ge1": 0.44, "Ge2": 0.44, "Ge3": -0.69}, "mean_basin_volumes_Å3": {"Ca": 13.8, "Zr": 15.1, "Pt": 25.9, "Ge": 19.1}}, "structure": {"cell": {"a": 4.212, "c": 11.099}, "sites": [["Ca", "2g", 0, 0.5, 0.2582], ["Zr", "1a", 0, 0, 0], ["Pt", "1b", 0.5, 0.5, 0], ["Pt", "2g", 0, 0.5, 0.6221], ["Ge", "1c", 0.5, 0.5, 0.5], ["Ge", "1d", 0, 0, 0.5], ["Ge", "2g", 0, 0.5, 0.8476]], "relaxed_in": "r²SCAN", "starting_structure": "a calculated one from the Alexandria database"}, "ground_state": {"method": "r²SCAN", "program": "our DFT code", "energy_above_hull_meV_per_atom": 110, "magnetic_order": "none"}, "run_times": {"this_property": ["Our DFT code, r²SCAN single point with Bader charges (10 atoms, 432 k-points): 43 s on 4 vCPUs (Intel Xeon)."]}}